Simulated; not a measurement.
{"formula": "SrFeF5", "space_group": "Immm", "property": "altermagnetism and spin splitting", "method": {"name": "r²SCAN+U (U = 2.5 eV on Fe)", "program": "dft", "known_error": "Its classing of a given order agreed with a second analysis for all 137 antiferromagnets in our tests, so it is as sure as the calculated order and structure."}, "notes": ["The remaining notes are on the crystal's structure and ground state.", "In our tests on five chlorides and bromides, the gap in r²SCAN with a U was up to 1.5 eV too narrow. We have tested no fluoride, whose gap may be several eV too narrow.", "r²SCAN+U can choose the wrong magnetic order, or give one to a crystal that really has none."], "values": {"is_altermagnet": false, "largest_spin_moment_within_a_sphere_μB": 4.05}, "structure": {"cell": {"a": 3.977, "b": 6.771, "c": 8.512}, "sites": [["Sr", "2a", 0, 0, 0], ["Fe", "2c", 0.5, 0.5, 0], ["F", "2d", 0.5, 0, 0.5], ["F", "4h", 0, 0.2882, 0.5], ["F", "4i", 0, 0, 0.2782]], "relaxed_in": "r²SCAN+U (U = 2.5 eV on Fe)", "starting_structure": "a calculated one from the Open Quantum Materials Database"}, "ground_state": {"method": "r²SCAN+U", "program": "dft", "energy_above_hull_meV_per_atom": 45, "magnetic_order": "antiferromagnetic"}, "notes_on_the_results": {"notes": ["In the calculated order, spins are opposed in all of the Fe–Fe pairs at 3.98 Å. The real crystal's pattern can be another.", "It isn't an altermagnet, since a translation takes one spin's atoms to the other's, which makes the two spins' bands the same at every k-point. None of the orders that were searched is one.", "The remaining notes are on the crystal's structure and ground state.", "The crystal's relaxation began in space group P-1 with 7 atoms in the primitive cell, and ended within 0.03 Å of the higher symmetry of space group Immm.", "The crystal lies 45 meV per atom above another structure of this formula, a measured one (COD 1525539) in space group P2_1/c."]}}